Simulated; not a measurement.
{"formula": "C44H24N4", "space_group": "P-1", "property": "spin–orbit splittings at the band edges", "method": {"name": "r²SCAN with spin–orbit coupling", "program": "dft", "known_error": "In our tests on 11 semiconductors with no atom heavier than tellurium, r²SCAN's split-off energies were typically 5% under the measured ones (in Carrier and Wei, arXiv:cond-mat/0403409), while its gaps are usually too narrow, and its spin splittings have had only one test against measurement (Sakano et al., arXiv:1205.3005)."}, "notes": ["The bands, and so the gap, were made self-consistent with spin–orbit coupling, with no atom moved.", "The crystal has an inversion, which with time reversal keeps every level twofold, so no band's spins are split.", "Coordinates of k are in the reciprocal axes of the conventional cell."], "caution": "The crystal's structure or ground state is in some doubt; see the notes after the results.", "values": {"r²SCAN_gap_without_the_coupling_eV": 0.31, "r²SCAN_gap_with_the_coupling_eV": 0.31, "valence_top_at": "zone-boundary point k = (0, 0.5, 0)", "conduction_bottom_at": "zone-boundary point k = (0.5, 0.5, −0.5)", "valence_spin_splitting_meV": 0, "valence_spin_splitting_coefficient_α_eV_Å": 0, "conduction_spin_splitting_meV": 0, "conduction_spin_splitting_coefficient_α_eV_Å": 0}, "structure": {"cell": {"a": 6.795, "b": 10.045, "c": 11.804, "alpha": 107.83, "beta": 107, "gamma": 93.82}, "sites": [["C", "2i", 0.0106, 0.0637, 0.4868], ["C", "2i", 0.0346, 0.8116, 0.6643], ["C", "2i", 0.0547, 0.3155, 0.434], ["C", "2i", 0.0576, 0.9394, 0.6403], ["C", "2i", 0.0994, 0.1951, 0.587], ["C", "2i", 0.1201, 0.3197, 0.5585], ["C", "2i", 0.1452, 0.0723, 0.7387], ["C", "2i", 0.1653, 0.1952, 0.7134], ["C", "2i", 0.2112, 0.7716, 0.0269], ["C", "2i", 0.2171, 0.0316, 0.1019], ["C", "2i", 0.2819, 0.6166, 0.3141], ["C", "2i", 0.2916, 0.656, 0.9688], ["C", "2i", 0.2928, 0.9098, 0.041], ["C", "2i", 0.2971, 0.1651, 0.1143], ["C", "2i", 0.3786, 0.7082, 0.44], ["C", "2i", 0.4088, 0.6491, 0.5368], ["C", "2i", 0.4153, 0.9141, 0.3722], ["C", "2i", 0.4392, 0.8535, 0.4693], ["C", "2i", 0.453, 0.675, 0.9222], ["C", "2i", 0.4574, 0.9304, 0.9931], ["C", "2i", 0.4626, 0.1888, 0.0672], ["C", "2i", 0.4738, 0.0556, 0.4021], ["H", "2i", 0.0719, 0.4128, 0.4135], ["H", "2i", 0.0838, 0.7551, 0.0618], ["H", "2i", 0.0889, 0.8129, 0.7609], ["H", "2i", 0.0927, 0.015, 0.1388], ["H", "2i", 0.1987, 0.0743, 0.8353], ["H", "2i", 0.1903, 0.4198, 0.6345], ["H", "2i", 0.2337, 0.2955, 0.7897], ["H", "2i", 0.2258, 0.5505, 0.9599], ["H", "2i", 0.2377, 0.2565, 0.1607], ["H", "2i", 0.3519, 0.8457, 0.2744], ["H", "2i", 0.457, 0.1009, 0.3282], ["H", "2i", 0.4845, 0.4149, 0.1238], ["N", "2i", 0.1997, 0.5455, 0.2098], ["N", "2i", 0.4366, 0.6047, 0.6189]], "relaxed_in": "r²SCAN+rVV10", "starting_structure": "a measured one from the Crystallography Open Database"}, "ground_state": {"method": "r²SCAN+rVV10", "program": "dft", "energy_above_hull_meV_per_atom": 227, "magnetic_order": "none"}, "notes_on_the_results": {"notes": ["Without the coupling, neither edge is a threefold level that lies clear of the other bands, so no split-off energy is given.", "The remaining notes are on the crystal's structure and ground state.", "In r²SCAN+rVV10, a gap as narrow as this crystal's is often half the real one, or less."]}, "run_times": {"this_property": ["r²SCAN single point, 2 runs (72 atoms): 9 s (16 k-points) and 23 s (60 k-points) on 16 vCPUs (AMD EPYC).", "r²SCAN single point with band energies, 2 runs (72 atoms, 45 k-points): 20 s (bands at 51 k-points) and 48 s (bands at 151 k-points) on 16 vCPUs (AMD EPYC).", "r²SCAN+SOC single point with band energies (72 atoms, 36 k-points, with a search for the band edges over many further k-points): 42 s on 16 vCPUs (AMD EPYC).", "Together these used 38 vCPU-minutes."]}}